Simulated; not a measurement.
{"formula": "Cs3Co2Br8", "space_group": "R-3m", "property": "magnetocrystalline anisotropy and orbital moments", "method": {"name": "r²SCAN with spin–orbit coupling, by second variation with a local stand-in for r²SCAN's exchange–correlation kernel in the spins' response", "program": "dft", "known_error": "On 20 ferromagnetic metals in our tests, given their measured structures and orders, it had the measured easy direction for 15 and the anisotropy constant within a factor of two for 10, but another order can reverse its sign."}, "notes": ["These values belong to the calculated collinear order, which may well not be the real one, and another order would have others.", "The finest k-mesh has 864 points, with 249 empty bands and a smearing of 0.1 eV.", "An element's sites are numbered as they come in the structure.", "The remaining notes are on the crystal's structure and ground state.", "r²SCAN+U+rVV10 can choose the wrong magnetic order, or give one to a crystal that really has none."], "caution": "The crystal's structure or ground state is in some doubt; see the notes after the results.", "structure": {"cell": {"a": 7.363, "c": 29.771}, "sites": [["Cs", "3a", 0, 0, 0], ["Cs", "6c", 0, 0, 0.2081], ["Co", "6c", 0, 0, 0.4059], ["Br", "6c", 0, 0, 0.3262], ["Br", "18h", 0.172, 0.828, 0.5629]], "relaxed_in": "r²SCAN+U+rVV10 (U = 2.3 eV on Co)", "starting_structure": "a calculated one from the Alexandria database"}, "values": {"anisotropy_constant_MJ_per_m3": null}, "ground_state": {"method": "r²SCAN+U+rVV10", "program": "dft", "energy_above_hull_meV_per_atom": 66, "magnetic_order": "ferromagnetic", "kind_of_order_is_decided_in_this_method": false}, "notes_on_the_results": {"notes": ["None of the figures below is given as a value, since it is an oxide or a halide that comes out as a metal, which is often false and then spoils the anisotropy.", "Spin–orbit coupling is added to the collinear state by second variation. In r²SCAN the spin moments within atomic spheres are Co 2.64, Br1 0.11, Br2 0.12 μB. This calculation leaves out the U, so its moments and gap differ from the ground state's. The net spin moment gives μ₀M = 0.18 T.", "The easy axis comes out as c. Spins at right angles to it, along a, cost 0.143 meV per magnetic atom more, so K = 0.098 MJ/m³, to within about 0.010 from the k-points and their smearing.", "Orbital moments within atomic spheres, in second variation, with the spins along c and then along a, and positive where parallel to the atom's spin: Co 0.113 and 0.103; Br1 0.008 and 0.007; Br2 0.010 and 0.009 μB.", "The remaining notes are on the crystal's structure and ground state.", "The magnetic order is undecided, since the lowest states are too close to rank with confidence.", "The crystal comes out as a metal with its U, which suits insulators: a U favours moments, and an order of charges or orbitals that would open a gap can be missed."]}, "run_times": {"this_property": ["r²SCAN single point with force-theorem magnetic anisotropy, 2 runs (13 atoms, 108 k-points, spin-polarised): 69 s and 6.9 min (864-point k-mesh for the non-self-consistent bands) on 16 vCPUs (Intel Xeon).", "pymatgen, Ewald sums of magnetic dipoles: 2 s on 4 vCPUs (AMD EPYC).", "Together these used 2.1 vCPU-hours."]}}